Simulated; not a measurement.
{"formula": "Sc4IrCu2Ga", "space_group": "R-3m", "property": "Bader charges", "method": {"name": "r²SCAN, with Bader's analysis of the density", "program": "our DFT code", "known_error": "In our tests on over 100 crystals, our DFT code's and VASP's mean charges of an element differed by 0.01 e in the median, and by about 0.3 e at most, in perchlorates, where our DFT code's match a calculation with all the electrons."}, "notes": ["A Bader charge is not an oxidation state: in a salt it's usually smaller, and in an alloy it also counts how the atoms share the space.", "Our own script averages the atoms' charges, and gives any maximum of the density on a bond between two like atoms of a non-metal or metalloid to those atoms.", "Electrons between the atoms, as in an electride, count as an atom's unless the density has a maximum there.", "The values leave out spin–orbit coupling."], "structure": {"cell": {"a": 4.603, "c": 22.639}, "sites": [["Sc", "6c", 0, 0, 0.121], ["Sc", "6c", 0, 0, 0.3717], ["Ir", "3a", 0, 0, 0], ["Cu", "6c", 0, 0, 0.2468], ["Ga", "3b", 0, 0, 0.5]], "relaxed_in": "r²SCAN", "starting_structure": "a calculated one from the Alexandria database"}, "values": {"mean_charges_e": {"Sc": 1.52, "Ir": -2.45, "Cu": -1.08, "Ga": -1.48}, "mean_basin_volumes_Å3": {"Sc": 11.1, "Ir": 29.3, "Cu": 20.0, "Ga": 24.9}}, "ground_state": {"method": "r²SCAN", "program": "our DFT code", "energy_above_hull_meV_per_atom": 0, "magnetic_order": "none"}, "run_times": {"this_property": ["Our DFT code, r²SCAN single point with Bader charges (8 atoms, 864 k-points): 29 s on 4 vCPUs (AMD EPYC)."]}}